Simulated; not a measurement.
{"series": "Core levels after adsorption of the hydrazines on bare Cu(111)", "what_changes": "the alkyl groups", "about": "These values are gathered from the members' own records, and the series may have further members that aren't given here. A pair of members is compared in the methods that have both. The methods disagree on it if two put it in opposite orders, each by more than any stated margin, and it's otherwise too close to tell if one is within that margin. Signs are counted likewise. A percentage is null where the mean size is within the margin. Agreement between methods doesn't show that they're right.", "quantities": [{"quantity": "N 1s binding energy from the Fermi level, in eV", "methods_and_checks": ["Plane-wave PAW DFT in VASP 6.6.1, as the difference of total energies with and without a core hole, corrected on a surface for the hole's periodic images. Each functional takes the same structure, which r²SCAN+rVV10 in our DFT code relaxed, mostly from a learned potential's proposal. Each element's binding energies are tied to one measured line, so the functionals' agreement on their size shows little, and it's their changes between members that test them. The runs have a frozen core, and on our test molecules r²SCAN's 2p shifts of Al, Si, P and S were on average 6 to 7% larger than all-electron PySCF's, by up to 0.6 eV, and some metals' were off by as large a share or more. A small shift whose initial- and final-state parts nearly cancel can be off by a larger one. A member with unlike atoms of an element gives the sort that its note names. Unless the quantity names an element, that atom can be of another element from one member to the next, as the one that binds comes first. Outside metals each face has its own zero, its vacuum level, so a change of binding energy between faces includes that of their potentials, and spectra wouldn't show it as it stands. Members can differ in their site and coverage, and their own records have the known errors."], "members": [{"member": "N2H4", "note": "1s of N in N2H4, bonded to 2 H and N, and to Cu of the surface", "r²SCAN": 400.97, "RPBE": 400.89, "PBEsol": 400.91}, {"member": "MeNHNH2", "note": "1s of N in MeNHNH2, bonded to H, N and C, and to Cu of the surface; its sort is unchecked against measurements", "r²SCAN": 400.92, "RPBE": 400.91, "PBEsol": 400.94}, {"member": "Me2NNH2", "note": "1s of N in Me2NNH2, bonded to 2 H and N, and to Cu of the surface; its sort is unchecked against measurements", "r²SCAN": 400.78, "RPBE": 400.75, "PBEsol": 400.73}, {"member": "tBuNHNH2", "note": "1s of N in tBuNHNH2, bonded to 2 H and N, and to Cu of the surface; its sort is unchecked against measurements", "r²SCAN": 400.82, "RPBE": 400.8, "PBEsol": 400.78}], "agreement": {"margin": 0.1, "all methods": {"on_each_member's_sign": {"agree": 4, "disagree": 0}, "on_each_pair's_order": {"agree": 2, "disagree": 0, "too_close_to_tell": 4}}, "RPBE against r²SCAN": {"on_each_member's_sign": {"agree": 4, "disagree": 0}, "on_each_pair's_order": {"agree": 2, "disagree": 0, "too_close_to_tell": 4}, "mean_difference": -0.035, "mean_absolute_difference_as_percent_of_the_mean_size": 0.0, "mean_absolute_difference_in_changes_between_members_as_percent_of_their_mean_size": 32.8}, "PBEsol against r²SCAN": {"on_each_member's_sign": {"agree": 4, "disagree": 0}, "on_each_pair's_order": {"agree": 3, "disagree": 0, "too_close_to_tell": 3}, "mean_difference": -0.0325, "mean_absolute_difference_as_percent_of_the_mean_size": 0.0, "mean_absolute_difference_in_changes_between_members_as_percent_of_their_mean_size": 37.3}}}, {"quantity": "shift of the named atom's line from the free molecule's, in eV", "methods_and_checks": ["Plane-wave PAW DFT in VASP 6.6.1, as the difference of total energies with and without a core hole, corrected on a surface for the hole's periodic images. Each functional takes the same structure, which r²SCAN+rVV10 in our DFT code relaxed, mostly from a learned potential's proposal. Each element's binding energies are tied to one measured line, so the functionals' agreement on their size shows little, and it's their changes between members that test them. The runs have a frozen core, and on our test molecules r²SCAN's 2p shifts of Al, Si, P and S were on average 6 to 7% larger than all-electron PySCF's, by up to 0.6 eV, and some metals' were off by as large a share or more. A small shift whose initial- and final-state parts nearly cancel can be off by a larger one. A member with unlike atoms of an element gives the sort that its note names. Unless the quantity names an element, that atom can be of another element from one member to the next, as the one that binds comes first. Outside metals each face has its own zero, its vacuum level, so a change of binding energy between faces includes that of their potentials, and spectra wouldn't show it as it stands. Members can differ in their site and coverage, and their own records have the known errors."], "members": [{"member": "N2H4", "note": "1s of N in N2H4, bonded to 2 H and N, and to Cu of the surface; counted from free N2H4's N bonded to 2 H and N", "r²SCAN": -0.14, "RPBE": -0.43, "PBEsol": -0.17}, {"member": "MeNHNH2", "note": "1s of N in MeNHNH2, bonded to H, N and C, and to Cu of the surface; counted from free MeNHNH2's N bonded to H, N and C; its sort is unchecked against measurements", "r²SCAN": 0.07, "RPBE": -0.15, "PBEsol": 0.06}, {"member": "Me2NNH2", "note": "1s of N in Me2NNH2, bonded to 2 H and N, and to Cu of the surface; counted from free Me2NNH2's N bonded to 2 H and N; its sort is unchecked against measurements", "r²SCAN": 0.12, "RPBE": -0.1, "PBEsol": 0.1}, {"member": "tBuNHNH2", "note": "1s of N in tBuNHNH2, bonded to 2 H and N, and to Cu of the surface; counted from free tBuNHNH2's N bonded to 2 H and N; its sort is unchecked against measurements", "r²SCAN": 0.25, "RPBE": 0.05, "PBEsol": 0.23}], "agreement": {"margin": 0.1, "all methods": {"on_each_member's_sign": {"agree": 1, "disagree": 0, "too_close_to_tell": 3}, "on_each_pair's_order": {"agree": 5, "disagree": 0, "too_close_to_tell": 1}}, "RPBE against r²SCAN": {"on_each_member's_sign": {"agree": 1, "disagree": 0, "too_close_to_tell": 3}, "on_each_pair's_order": {"agree": 5, "disagree": 0, "too_close_to_tell": 1}, "mean_difference": -0.232, "mean_absolute_difference_as_percent_of_the_mean_size": 160.3, "mean_absolute_difference_in_changes_between_members_as_percent_of_their_mean_size": 22.1}, "PBEsol against r²SCAN": {"on_each_member's_sign": {"agree": 2, "disagree": 0, "too_close_to_tell": 2}, "on_each_pair's_order": {"agree": 5, "disagree": 0, "too_close_to_tell": 1}, "mean_difference": -0.02, "mean_absolute_difference_as_percent_of_the_mean_size": 13.8, "mean_absolute_difference_in_changes_between_members_as_percent_of_their_mean_size": 4.9}}}, {"quantity": "shift from the substrate's own line, of a surface atom that the species has changed, in eV", "methods_and_checks": ["Plane-wave PAW DFT in VASP 6.6.1, as the difference of total energies with and without a core hole, corrected on a surface for the hole's periodic images. Each functional takes the same structure, which r²SCAN+rVV10 in our DFT code relaxed, mostly from a learned potential's proposal. Each element's binding energies are tied to one measured line, so the functionals' agreement on their size shows little, and it's their changes between members that test them. The runs have a frozen core, and on our test molecules r²SCAN's 2p shifts of Al, Si, P and S were on average 6 to 7% larger than all-electron PySCF's, by up to 0.6 eV, and some metals' were off by as large a share or more. A small shift whose initial- and final-state parts nearly cancel can be off by a larger one. A member with unlike atoms of an element gives the sort that its note names. Unless the quantity names an element, that atom can be of another element from one member to the next, as the one that binds comes first. Outside metals each face has its own zero, its vacuum level, so a change of binding energy between faces includes that of their potentials, and spectra wouldn't show it as it stands. Members can differ in their site and coverage, and their own records have the known errors."], "members": [{"member": "N2H4", "note": "2p3/2 of surface Cu bonded to 9 Cu, and to N of the species", "r²SCAN": -0.27, "RPBE": -0.27, "PBEsol": -0.26}, {"member": "MeNHNH2", "note": "2p3/2 of surface Cu bonded to 9 Cu, and to N of the species; its sort is unchecked against measurements", "r²SCAN": -0.26, "RPBE": -0.26, "PBEsol": -0.25}, {"member": "Me2NNH2", "note": "2p3/2 of surface Cu bonded to 9 Cu, and to N of the species; its sort is unchecked against measurements", "r²SCAN": -0.31, "RPBE": -0.31, "PBEsol": -0.31}, {"member": "tBuNHNH2", "note": "2p3/2 of surface Cu bonded to 9 Cu, and to N of the species; its sort is unchecked against measurements", "r²SCAN": -0.28, "RPBE": -0.29, "PBEsol": -0.29}], "agreement": {"margin": 0.1, "all methods": {"on_each_member's_sign": {"agree": 4, "disagree": 0}, "on_each_pair's_order": {"agree": 0, "disagree": 0, "too_close_to_tell": 6}}, "RPBE against r²SCAN": {"on_each_member's_sign": {"agree": 4, "disagree": 0}, "on_each_pair's_order": {"agree": 0, "disagree": 0, "too_close_to_tell": 6}, "mean_difference": -0.0025, "mean_absolute_difference_as_percent_of_the_mean_size": 0.9, "mean_absolute_difference_in_changes_between_members_as_percent_of_their_mean_size": null}, "PBEsol against r²SCAN": {"on_each_member's_sign": {"agree": 4, "disagree": 0}, "on_each_pair's_order": {"agree": 0, "disagree": 0, "too_close_to_tell": 6}, "mean_difference": 0.0025, "mean_absolute_difference_as_percent_of_the_mean_size": 2.7, "mean_absolute_difference_in_changes_between_members_as_percent_of_their_mean_size": null}}}, {"quantity": "C 1s binding energy from the Fermi level, in eV", "methods_and_checks": ["Plane-wave PAW DFT in VASP 6.6.1, as the difference of total energies with and without a core hole, corrected on a surface for the hole's periodic images. Each functional takes the same structure, which r²SCAN+rVV10 in our DFT code relaxed, mostly from a learned potential's proposal. Each element's binding energies are tied to one measured line, so the functionals' agreement on their size shows little, and it's their changes between members that test them. The runs have a frozen core, and on our test molecules r²SCAN's 2p shifts of Al, Si, P and S were on average 6 to 7% larger than all-electron PySCF's, by up to 0.6 eV, and some metals' were off by as large a share or more. A small shift whose initial- and final-state parts nearly cancel can be off by a larger one. A member with unlike atoms of an element gives the sort that its note names. Unless the quantity names an element, that atom can be of another element from one member to the next, as the one that binds comes first. Outside metals each face has its own zero, its vacuum level, so a change of binding energy between faces includes that of their potentials, and spectra wouldn't show it as it stands. Members can differ in their site and coverage, and their own records have the known errors."], "members": [{"member": "MeNHNH2", "note": "1s of C in MeNHNH2, bonded to 3 H and N; its own record has a doubt; its sort is unchecked against measurements. With a hole in every cell the work function is under 2 eV, so the species probably draws too many electrons.", "r²SCAN": 286.58, "RPBE": 286.53, "PBEsol": 286.45}, {"member": "Me2NNH2", "note": "1s of C in Me2NNH2, bonded to 3 H and N; its own record has a doubt; its sort is unchecked against measurements. With a hole in every cell the work function is under 2 eV, so the species probably draws too many electrons.", "r²SCAN": 286.36, "RPBE": 286.34, "PBEsol": 286.24}, {"member": "tBuNHNH2", "note": "1s of C in tBuNHNH2, bonded to N and 3 C; its own record has a doubt; its sort is unchecked against measurements. With a hole in every cell the work function is under 2 eV, so the species probably draws too many electrons.", "r²SCAN": 286.89, "RPBE": 286.91, "PBEsol": 286.9}], "agreement": {"margin": 0.1, "all methods": {"on_each_member's_sign": {"agree": 3, "disagree": 0}, "on_each_pair's_order": {"agree": 3, "disagree": 0}}, "RPBE against r²SCAN": {"on_each_member's_sign": {"agree": 3, "disagree": 0}, "on_each_pair's_order": {"agree": 3, "disagree": 0}, "mean_difference": -0.0167, "mean_absolute_difference_as_percent_of_the_mean_size": 0.0, "mean_absolute_difference_in_changes_between_members_as_percent_of_their_mean_size": 13.2}, "PBEsol against r²SCAN": {"on_each_member's_sign": {"agree": 3, "disagree": 0}, "on_each_pair's_order": {"agree": 3, "disagree": 0}, "mean_difference": -0.08, "mean_absolute_difference_as_percent_of_the_mean_size": 0.0, "mean_absolute_difference_in_changes_between_members_as_percent_of_their_mean_size": 26.4}}}]}